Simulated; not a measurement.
{"fragment": "SiClCH2CHCH2", "formula": "SiC3H5Cl", "face": "CoSi₂(111)", "about": "Part of a network of reactions for the thermal atomic layer deposition of CoSi2 on itself. The slab was cut from the crystal at rev-vdW-DF2's lattice (a = 5.349 Å), and is 10.7 Å thick, with its lowest 50% of atoms held and Si outermost. In rev-vdW-DF2 it had the lowest surface energy of 18 endings of 9 low-index faces that aren't polar, each in its smallest cell, at chemical potentials midway between those of the film's equilibria with its two neighbouring solids. In rev-vdW-DF2's tests of this slab with Cl, CO and an adatom, a finer k-mesh than the energies' moved an energy of adsorption by up to 0.02 eV (1.6%), a wider cell (where the site was the same) by 0.01 eV (1.2%), and more held layers by 0.09 eV (7.5%), where the percentages are of those energies' mean size.", "method": "Plane-wave PAW DFT. rev-vdW-DF2 made the structures and vibrations, from starts that learned potentials proposed, and r²SCAN+rVV10, optB88-vdW and RPBE are single points on those structures. optB88-vdW is close kin to rev-vdW-DF2, so their agreement shows little, and RPBE has no dispersion, so it binds large fragments too weakly. A star marks what is adsorbed. Each fragment is alone in its cell on a clean face, where a film that grows is crowded and rough. Energies are electronic, with no zero-point energy unless they say so. The slab is Co36Si72, with its lowest 54 atoms held, in a cell of 1.12 nm² by 27.5 Å, with a dipole correction. Its k-mesh is 2×2 shifted for structures and 3×3 shifted for energies, which are extrapolated from a Gaussian smearing of 0.2 eV. Each energy had a search for lower electronic states. rev-vdW-DF2's also tested for a magnet, and the other methods have spin only where it found one. Free molecules and solids were relaxed in rev-vdW-DF2 too, in cells and meshes of their own, and each method has one cutoff for them and the slab. Atoms count as bonded within 1.22 times the sum of their covalent radii plus 0.1 Å, and hollows of different stacking aren't told apart. Wavenumbers are with the slab held still, so by the reduced mass the stretch of a bond to one of its atoms is too low, by up to about half where that atom is much the lighter.", "search": "The learned potential PET-MAD relaxed 112 starts, which were made by docking it at random sites. It then tried 96 changes to the lowest. Another learned potential relaxed 144 more starts. DFT relaxed 5 of the proposed structures.", "known_errors": ["Against 9 binding energies of H, O and small molecules on Ru, Rh and Ir, derived from measurements, the mean absolute error was 0.33 eV (29% of the mean size) in rev-vdW-DF2, 0.49 (43%) in r²SCAN+rVV10, 0.33 (29%) in optB88-vdW and 0.29 (25%) in RPBE. In rev-vdW-DF2, all of them were too strong. RPBE's error is mostly that of NH₃ and two alkanes, which it binds too weakly or not at all. In rev-vdW-DF2, 7 differences between them of over 0.2 eV (0.61 on average) were 25% off, and 100% had the right sign. So rev-vdW-DF2 missed our pass mark (0.2 eV and 25%, with differences under 50% off and 85% right in sign). Trends between faces are barely tested. No measured case had a halogen, a precursor or a large ligand, or was on Mo or a compound.", "A random 75 early fragments were searched again, about three times as hard and from another seed. In rev-vdW-DF2 that found a state over 0.1 eV lower (3% of a mean formation energy) in 6 of them, by at most 0.8 eV. The larger ones among them had had about 50 to 65 starts on PET-MAD, where later ones have 112."], "first_starts_that_became_something_else_on_PET-MAD": {"cyclo[CH(CH2)CH2SiCl]*": 8, "SiCH2CHCH2* + Cl*": 5, "SiClCH(CH2)2*": 1}, "formation_energy_eV": {"reaction": "3 CH4(g) + SiH4(g) + HCl(g) → SiClCH2CHCH2* + 6 H2(g)", "rev-vdW-DF2": 0.91, "r²SCAN+rVV10": 0.89, "optB88-vdW": 1.02, "RPBE": 2.47, "range": "1.58 eV, 119% of their mean size (0.13 eV without RPBE)", "signs": "agree"}, "in_rev-vdW-DF2": {"bonded": "C to 1 Co and 1 Si; C to 1 Si; Si to 1 Co and 1 Si", "bonds_to_the_slab_Å": {"C1–Si(s)": [2.16], "C1–Co(s)": [2.2], "C4–Si(s)": [1.96], "Si9–Co(s)": [2.24], "Si9–Si(s)": [2.37]}, "own_bonds_Å": {"C1–C4": 1.55, "C4–C6": 1.53, "C6–Si9": 1.9, "Si9–Cl10": 2.1}, "bader_charge_e": -0.81, "bader_charges_e": {"C1": -0.46, "C4": -0.53, "C6": -0.66, "Si9": 1.46, "Cl10": -0.75}, "work_function_eV": {"clean": 5.15, "with_it": 4.69}, "d_band_centre_of_the_bonded_atoms_when_clean_eV": -1.26, "largest_move_of_a_slab_atom_Å": 0.16, "poses_and_their_eV_above_it_on_the_structures_mesh": [["C to 1 Co and 1 Si; C to 1 Si; Si to 1 Co and 1 Si", 0.0], ["C to 1 Co and 1 Si (×2); Si to 1 Co and 2 Si", 0.01], ["C to 1 Co and 1 Si; C to 1 Si; Si to 1 Co and 1 Si", 0.02], ["C to 1 Co and 1 Si; C to 1 Si; Si to 1 Co and 2 Si", 0.13]], "structure_Å": "C1 0.00 0.00 1.49; H2 -1.02 -0.04 1.94; H3 0.58 -0.79 2.00; C4 0.55 1.43 1.77; H5 1.56 1.32 2.20; C6 -0.36 2.28 2.66; H7 0.23 3.08 3.15; H8 -0.85 1.70 3.47; Si9 -1.62 3.24 1.61; Cl10 -2.55 4.56 2.95; Co(s) 0.70 0.09 -0.59; Si(s) -1.22 -0.92 -0.03; Si(s) 0.77 2.36 0.07; Co(s) -1.13 3.49 -0.56; Si(s) -3.17 2.27 0.10"}, "run_times": ["a search for a fragment's poses with the learned potential PET-MAD (118 atoms): 830 s on 16 vCPUs (AMD EPYC).", "relaxations with a learned potential, and not DFT (118 atoms): 27 s on one shared H100.", "rev-vdW-DF2 relaxation of a slab, 6 runs (108 to 118 atoms): 32 to 277 s each on 16 vCPUs (AMD EPYC).", "rev-vdW-DF2 single point on a slab, with a search for lower electronic states, 4 runs (108 to 118 atoms): 19 to 449 s each on 16 vCPUs (AMD EPYC).", "r²SCAN+rVV10 single point on a slab, with a search for lower electronic states, 2 runs (108 to 118 atoms): 115 to 212 s each on 16 vCPUs (AMD EPYC).", "optB88-vdW single point on a slab, with a search for lower electronic states, 2 runs (108 to 118 atoms): 45 to 71 s each on 16 vCPUs (AMD EPYC).", "RPBE single point on a slab, with a search for lower electronic states, 2 runs (108 to 118 atoms): 34 to 38 s each on 16 vCPUs (AMD EPYC).", "rev-vdW-DF2 force constants of an adsorbate by finite differences in the DFT code, 2 runs (118 atoms): 575 to 824 s each on 16 vCPUs (AMD EPYC)."]}